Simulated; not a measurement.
{"formula": "Ba2AuSb", "space_group": "P4/mmm", "property": "relaxed structure and formation energy", "method": {"name": "r²SCAN+rVV10", "program": "our DFT code"}, "notes": ["A learned potential took the relaxation's first steps, and DFT finished it. No distortion of lower symmetry was looked for, except any that an order of spins or orbitals brings, so the crystal may be unstable against one.", "The values with spin–orbit coupling rest on a further run, with no atom moved. All the others leave it out. In our tests on six compounds, our DFT code and VASP differed by 0.01 eV per atom on average in the coupling's effect on the formation energy.", "The hull is built from a list of measured and predicted phases of these elements, in the same method. Most of those were relaxed by a learned potential and then loosely by DFT, which in a few left the potential's cell as it was.", "In our tests the cohesive energies of 22 transition metals missed by 0.4 eV per atom on average, and a compound carries its elements' errors in proportion.", "The states at the Fermi level are averaged over about 0.1 eV.", "The formation energy is relative to bcc Ba, fcc Au and rhombohedral Sb."], "structure": {"cell": {"a": 5.761, "c": 4.165}, "sites": [["Ba", "2e", 0, 0.5, 0.5], ["Au", "1a", 0, 0, 0], ["Sb", "1c", 0.5, 0.5, 0]], "relaxed_in": "r²SCAN+rVV10", "before_relaxation": {"source": "a calculated one from the Open Quantum Materials Database", "space_group": "P4/mmm", "cell": {"a": 5.816, "c": 4.216}, "sites": [["Ba", "2e", 0, 0.5, 0.5], ["Au", "1a", 0, 0, 0], ["Sb", "1c", 0.5, 0.5, 0]]}}, "values": {"formation_energy_eV_per_atom": -1.005, "energy_above_hull_meV_per_atom": 111, "cohesive_energy_eV_per_atom": 3.77, "band_gap_eV": 0.0, "states_at_fermi_level_per_eV_per_atom": 0.31, "unenhanced_sommerfeld_coefficient_mJ_per_K2_per_mol_of_atoms": 0.72, "density_g_per_cm3": 7.13, "volume_Å3_per_atom": 34.56, "magnetic_order": "none", "formation_energy_with_spin_orbit_eV_per_atom": -0.989, "band_gap_with_spin_orbit_eV": 0.0, "states_at_fermi_level_with_spin_orbit_per_eV_per_atom": 0.32, "dimensions_of_bonding": 3, "is_polar": false, "nearest_neighbours_Å": {"Ba–Au": 3.55, "Ba–Sb": 3.55}, "neighbours": {"Ba": "4 Au at 3.55 Å, 4 Sb at 3.55 Å and 6 Ba (4 at 4.07 and 2 at 4.17 Å)", "Au": "8 Ba at 3.55 Å", "Sb": "8 Ba at 3.55 Å"}, "lowest_mixture_of_other_formulas": [{"formula": "Ba5AuSb3", "space_group": "P6_3/mcm", "share_of_atoms": 0.75, "formation_energy_eV_per_atom": -1.232, "structure_is_from": "our own calculations"}, {"formula": "BaAu2", "space_group": "P6/mmm", "share_of_atoms": 0.25, "formation_energy_eV_per_atom": -0.771, "structure_is_from": "the Materials Project"}], "energy_above_that_mixture_meV_per_atom": 111}, "notes_on_the_results": {"notes": ["Another structure of this formula, one from the Materials Project in space group Fm-3m, lies 98 meV per atom below the crystal. That structure has a formation energy of −1.103 eV per atom and 34.5 Å³ per atom, and is listed with 4 atoms in its primitive cell. On its own mesh of k-points, that structure's gap is 1.0 eV in r²SCAN+rVV10.", "No moments survive from a start with parallel spins."], "on_the_method": {"known_error": "On compounds with a large volume per atom in our tests, it missed measured formation enthalpies by 0.06 eV per atom and volumes by 1.7% on average. Its competing phases and elements may have used any of our builds. Put on one zero, their energies agreed within 0.13 meV per atom in nine of ten, but about one magnetic run in fifty ended in another state."}}, "run_times": {"relaxation_and_ground_state": ["The learned potential PET-MAD, first guess at the structure, which DFT may not use (4 atoms): 16 s on 4 vCPUs (Intel Xeon).", "Our DFT code, r²SCAN+rVV10 single point, 3 runs (4 atoms): from 7 s (216 k-points, light settings) to 10 s (216 k-points, spin-polarised, light settings) on 4 vCPUs (Intel Xeon), summing to 26 s.", "Our DFT code, r²SCAN+rVV10 relaxation (4 atoms, 300 k-points, 5 steps): 14 s on 4 vCPUs (Intel Xeon).", "Our DFT code, r²SCAN+rVV10 relaxation (4 atoms, 1,408 k-points, 3 steps): 16 s on 16 vCPUs (Intel Xeon).", "Our DFT code, r²SCAN+rVV10 single point with band energies (4 atoms, 300 k-points, bands at 163 k-points): 15 s on 4 vCPUs (Intel Xeon).", "Our DFT code, r²SCAN+rVV10 single point with density of states (4 atoms, 1,024 k-points): 24 s on 4 vCPUs (Intel Xeon).", "Our DFT code, r²SCAN+rVV10+SOC single point with density of states (4 atoms, 1,024 k-points): 19 s on 16 vCPUs (Intel Xeon).", "Together these used 16 vCPU-minutes."]}}